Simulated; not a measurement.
{"formula": "CsKBeBr4", "space_group": "P2_1/m", "property": "spin–orbit splittings at the band edges", "method": {"name": "r²SCAN with spin–orbit coupling", "program": "dft", "known_error": "In our tests on 11 semiconductors with no atom heavier than tellurium, r²SCAN's split-off energies were typically 5% under the measured ones (in Carrier and Wei, arXiv:cond-mat/0403409), while its gaps are usually too narrow, and its spin splittings have had only one test against measurement (Sakano et al., arXiv:1205.3005)."}, "notes": ["The bands, and so the gap, were made self-consistent with spin–orbit coupling, with no atom moved.", "The crystal has an inversion, which with time reversal keeps every level twofold, so no band's spins are split.", "The remaining notes are on the crystal's structure and ground state.", "The gap of a halide in r²SCAN+rVV10 is typically 25 to 35% too narrow, by our tests."], "structure": {"cell": {"a": 6.553, "b": 7.272, "c": 9.724, "beta": 106.2}, "sites": [["Cs", "2e", 0.2444, 0.25, 0.3982], ["K", "2e", 0.6697, 0.25, 0.9707], ["Be", "2e", 0.1282, 0.25, 0.7848], ["Br", "2e", 0.1789, 0.25, 0.02], ["Br", "2e", 0.7928, 0.25, 0.6667], ["Br", "4f", 0.2817, 0.0027, 0.7323]], "relaxed_in": "r²SCAN+rVV10", "starting_structure": "a calculated one from the Alexandria database"}, "values": {"r²SCAN_gap_without_the_coupling_eV": 5.44, "r²SCAN_gap_with_the_coupling_eV": 5.39, "valence_top_at": "Γ", "conduction_bottom_at": "Γ", "valence_spin_splitting_meV": 0, "valence_spin_splitting_coefficient_α_eV_Å": 0, "conduction_spin_splitting_meV": 0, "conduction_spin_splitting_coefficient_α_eV_Å": 0}, "ground_state": {"method": "r²SCAN+rVV10", "program": "dft", "energy_above_hull_meV_per_atom": 0, "magnetic_order": "none"}, "notes_on_the_results": {"notes": ["Without the coupling, neither edge is a threefold level that lies clear of the other bands, so no split-off energy is given."]}, "run_times": {"this_property": ["r²SCAN single point (14 atoms, 24 k-points): 10 s on 4 vCPUs (Intel Xeon).", "r²SCAN single point (14 atoms, 90 k-points): 6 s on 16 vCPUs (AMD EPYC).", "r²SCAN single point with band energies, 3 runs (14 atoms, 24 k-points): from 6 s (bands at 30 k-points) to 9 s (bands at 79 k-points) on 16 vCPUs (AMD EPYC), summing to 22 s.", "r²SCAN single point with band energies (14 atoms, 24 k-points, bands at 20 k-points): 11 s on 4 vCPUs (Intel Xeon).", "r²SCAN+SOC single point with band energies (14 atoms, 24 k-points, with a search for the band edges over many further k-points): 12 s on 16 vCPUs (AMD EPYC).", "Together these used 12 vCPU-minutes."]}}